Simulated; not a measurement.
{"formula": "Y3Mg3Pt2Ga", "space_group": "P-62m", "property": "Bader charges", "method": {"name": "r²SCAN, with Bader's analysis of the density", "program": "our DFT code", "known_error": "In our tests on over 100 crystals, our DFT code's and VASP's mean charges of an element differed by 0.01 e in the median, and by about 0.3 e at most, in perchlorates, where our DFT code's match a calculation with all the electrons."}, "notes": ["A Bader charge is not an oxidation state: in a salt it's usually smaller, and in an alloy it also counts how the atoms share the space.", "Our own script averages the atoms' charges, and gives any maximum of the density on a bond between two like atoms of a non-metal or metalloid to those atoms.", "Electrons between the atoms, as in an electride, count as an atom's unless the density has a maximum there.", "The values leave out spin–orbit coupling."], "values": {"mean_charges_e": {"Y": 1.63, "Mg": 1.4, "Pt": -3.01, "Ga": -3.08}, "mean_basin_volumes_Å3": {"Y": 16.8, "Mg": 7.5, "Pt": 39.8, "Ga": 42.1}}, "structure": {"cell": {"a": 7.397, "c": 4.107}, "sites": [["Y", "3f", 0.4177, 0, 0], ["Mg", "3g", 0.7517, 0, 0.5], ["Pt", "2d", "1/3", "2/3", 0.5], ["Ga", "1a", 0, 0, 0]], "relaxed_in": "r²SCAN", "starting_structure": "a calculated one from the Open Quantum Materials Database"}, "ground_state": {"method": "r²SCAN", "program": "our DFT code", "energy_above_hull_meV_per_atom": 58, "magnetic_order": "none"}, "run_times": {"this_property": ["Our DFT code, r²SCAN single point with Bader charges (9 atoms, 588 k-points): 32 s on 4 vCPUs (AMD EPYC)."]}}